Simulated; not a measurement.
{"formula": "Ti2N", "space_group": "I4_1/amd", "property": "plasma frequency and Fermi velocity", "method": {"name": "r²SCAN", "program": "The DFT code and BoltzTraP2 26.3.1", "known_error": "In our tests on 28 metals, its plasma frequencies missed the measured ones by 13% in the median and were mostly too high, most of all in the magnets Fe and FeSn, at 1.7 and 2.6 times the measured."}, "notes": ["BoltzTraP2 interpolated the bands from 625 irreducible k-points. The sums over the Fermi surface are at 300 K, without spin–orbit coupling. The plasma frequency is Drude's, unscreened. All electrons are taken to have one mean free path λ, which isn't calculated. Correlations that make electrons heavier are left out.", "The remaining notes are on the crystal's structure and ground state.", "A real form can lie above another if it is made at high pressure or temperature. DFT can also misrank two forms, as r²SCAN puts rutile above anatase, and hcp Co above bcc."], "caution": "The crystal's structure or ground state is in some doubt; see the notes after the results.", "values": {"plasma_frequency_eV": 3.06, "rms_fermi_velocity_1e5_m_per_s": 3.29, "resistivity_times_mean_free_path_1e-16_ohm_m2": 17.9, "lowest_plasma_frequency_eV": 2.69, "highest_plasma_frequency_eV": 3.23, "resistivity_times_mean_free_path_along_best_axis_1e-16_ohm_m2": 15.8, "resistivity_times_mean_free_path_along_worst_axis_1e-16_ohm_m2": 24.5}, "structure": {"origin_choice": 2, "cell": {"a": 4.128, "c": 8.857}, "sites": [["Ti", "8e", 0, 0.25, 0.1061], ["N", "4a", 0, 0.75, 0.125]], "relaxed_in": "r²SCAN", "starting_structure": "a measured one from the Crystallography Open Database"}, "ground_state": {"method": "r²SCAN", "program": "dft", "energy_above_hull_meV_per_atom": 16, "magnetic_order": "none"}, "notes_on_the_results": {"notes": ["The plasma frequency is 3.23 eV in the ab plane and 2.69 along c, with a root mean square of 3.06.", "The resistivity times λ is 15.8 × 10⁻¹⁶ Ω m² in the ab plane and 24.5 along c, with a harmonic mean of 17.9.", "The remaining notes are on the crystal's structure and ground state.", "The crystal lies 16 meV per atom above another structure of this formula, a measured one (COD 1100031) in space group P4_2/mnm."]}, "run_times": {"this_property": ["r²SCAN single point with band energies, 4 runs (6 atoms, 600 k-points): from 8 s (bands at 100 k-points) to 12 s (bands at 278 k-points) on 4 vCPUs (AMD EPYC), summing to 41 s.", "r²SCAN single point with band energies (6 atoms, 600 k-points, bands at 625 k-points): 6 s on 16 vCPUs (Intel Xeon).", "BoltzTraP2, band interpolation and Boltzmann transport, 3 runs (6 atoms, 4 bands): from 3 s (100 irreducible k-points) to 5 s (625 irreducible k-points) on 4 vCPUs (AMD EPYC), summing to 11 s.", "Together these used 5.1 vCPU-minutes."]}}